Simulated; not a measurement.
{"formula": "YNiCuZn", "space_group": "R3m", "property": "relaxed structure and formation energy", "method": {"name": "r²SCAN", "program": "dft", "known_error": "On alloys and other crystals with few anions or none in our tests, it missed measured formation enthalpies by 0.05 eV per atom and volumes by 1.5% on average. Its competing phases and elements may have used any of our builds. Put on one zero, their energies agreed within 0.13 meV per atom in nine of ten, but about one magnetic run in fifty ended in another state."}, "notes": ["A learned potential took the relaxation's first steps, and DFT finished it. No distortion of lower symmetry was looked for, except any that an order of spins or orbitals brings, so the crystal may be unstable against one.", "The hull is built from a list of measured and predicted phases of these elements, in the same method. Most of those were relaxed by a learned potential and then loosely by DFT, which in a few left the potential's cell as it was.", "In our tests the cohesive energies of 22 transition metals missed by 0.4 eV per atom on average, and a compound carries its elements' errors in proportion.", "The states at the Fermi level are averaged over about 0.1 eV.", "The formation energy is relative to hcp Y (ferromagnetic in r²SCAN, unlike the real metal; the moments lower that metal by about 40 meV per Y atom), ferromagnetic fcc Ni, fcc Cu and hcp Zn.", "Our list of phases has no other structure of this formula, so none was compared."], "values": {"formation_energy_eV_per_atom": -0.309, "energy_above_hull_meV_per_atom": 50, "cohesive_energy_eV_per_atom": 3.84, "band_gap_eV": 0.0, "states_at_fermi_level_per_eV_per_atom": 0.56, "unenhanced_sommerfeld_coefficient_mJ_per_K2_per_mol_of_atoms": 1.33, "density_g_per_cm3": 6.81, "volume_Å3_per_atom": 16.86, "magnetic_order": "none", "dimensions_of_bonding": 3, "is_polar": true, "nearest_neighbours_Å": {"Ni–Zn": 2.43, "Cu–Zn": 2.47, "Y–Ni": 2.74}, "neighbours": {"Y": "4 Ni (1 at 2.74 and 3 at 2.98 Å), 4 Cu (1 at 2.75 and 3 at 2.98 Å) and 6 Zn (3 at 3.22 and 3 at 3.37 Å)", "Ni": "3 Zn at 2.43 Å, 3 Cu at 2.59 Å and 4 Y (1 at 2.74 and 3 at 2.98 Å)", "Cu": "3 Zn at 2.47 Å, 3 Ni at 2.59 Å and 4 Y (1 at 2.75 and 3 at 2.98 Å)", "Zn": "3 Ni at 2.43 Å, 3 Cu at 2.47 Å and 6 Y (3 at 3.22 and 3 at 3.37 Å) [distorted icosahedron]"}, "lowest_mixture_of_other_formulas": [{"formula": "Y2Cu7Zn3", "space_group": "P2/m", "share_of_atoms": 0.364, "formation_energy_eV_per_atom": -0.27, "structure_is_by_analogy": true}, {"formula": "YNiZn", "space_group": "Pnma", "share_of_atoms": 0.341, "formation_energy_eV_per_atom": -0.434, "structure_is_by_analogy": true}, {"formula": "Y3Ni6Zn2", "space_group": "Im-3m", "share_of_atoms": 0.25, "formation_energy_eV_per_atom": -0.42, "structure_is_from": "Alexandria"}, {"formula": "YCu5", "space_group": "P6/mmm", "share_of_atoms": 0.045, "formation_energy_eV_per_atom": -0.194, "structure_is_from": "the Materials Project"}], "energy_above_that_mixture_meV_per_atom": 50}, "structure": {"cell": {"a": 4.154, "c": 13.538}, "sites": [["Y", "3a", 0, 0, 0], ["Ni", "3a", 0, 0, 0.2023], ["Cu", "3a", 0, 0, 0.7971], ["Zn", "3a", 0, 0, 0.5083]], "relaxed_in": "r²SCAN", "before_relaxation": {"source": "a calculated one from the Alexandria database", "space_group": "R3m", "cell": {"a": 4.214, "c": 13.471}, "sites": [["Y", "3a", 0, 0, 0], ["Ni", "3a", 0, 0, 0.2048], ["Cu", "3a", 0, 0, 0.7942], ["Zn", "3a", 0, 0, 0.5083]]}}, "notes_on_the_results": {"notes": ["No lower state came from starting with parallel or opposed spins."]}, "run_times": {"relaxation_and_ground_state": ["The learned potential PET-OMat, first guess at the structure, which DFT may not use (4 atoms): 9 s on 4 vCPUs (AMD EPYC).", "r²SCAN single point, 8 runs: from 11 s (4 atoms, 675 k-points, light settings) to 47 s (8 atoms, 392 k-points, spin-polarised, light settings) on 4 vCPUs (Intel Xeon), summing to 2.7 min.", "r²SCAN single point, 2 runs (8 atoms, spin-polarised, light settings): 24 s (392 k-points) and 26 s (350 k-points) on 16 vCPUs (Intel Xeon).", "r²SCAN relaxation (4 atoms, 675 k-points, 5 steps): 23 s on 4 vCPUs (Intel Xeon).", "r²SCAN relaxation (4 atoms, 3,584 k-points, 5 steps): 9 s on 16 vCPUs (AMD EPYC).", "r²SCAN single point with band energies (4 atoms, 675 k-points, bands at 317 k-points): 34 s on 4 vCPUs (Intel Xeon).", "Together these used 31 vCPU-minutes."]}}